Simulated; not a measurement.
{"formula": "WMn3Pd12", "space_group": "P4/mmm", "property": "magnetic ground state among collinear orders", "method": {"name": "r²SCAN", "program": "dft", "known_error": "On metals of V to Ni other than oxides and halides in our tests, it told rightly whether a magnet has a net moment or is an antiferromagnet in 82 of 96, made strong magnets' net moments 14% too large on average, and gave moments to 13 of 22 that have no magnetic order. Its competing phases and elements may have used any of our builds. Put on one zero, their energies agreed within 0.13 meV per atom in nine of ten, but about one magnetic run in fifty ended in another state."}, "notes": ["The moments are spins alone, and a site's is that within a sphere whose radius is about 0.4 of its atom's shortest bond.", "A label such as Mn1 counts that element's sites, in the structure's order.", "The values with spin–orbit coupling rest on a further run, with no atom moved and the spins started along c. All the others leave it out.", "Moments that are too large can reverse the polarisation's sign, as they do in iron.", "In our tests r²SCAN made most magnetic metals' net moments too large, a few by over half. A weak moment can be several times too large, and even a large one may not be real."], "caution": "Some of these results are doubtful; see the notes after them.", "structure": {"cell": {"a": 3.899, "c": 15.645}, "sites": [["W", "1a", 0, 0, 0], ["Mn", "1b", 0, 0, 0.5], ["Mn", "2g", 0, 0, 0.2542], ["Pd", "1c", 0.5, 0.5, 0], ["Pd", "1d", 0.5, 0.5, 0.5], ["Pd", "2h", 0.5, 0.5, 0.2479], ["Pd", "4i", 0, 0.5, 0.1204], ["Pd", "4i", 0, 0.5, 0.3751]], "relaxed_in": "r²SCAN", "starting_structure": "a calculated one from the Alexandria database"}, "values": {"magnetic_order": "ferromagnetic", "kind_of_order_is_decided_in_this_method": false, "net_moment_μB_per_formula_unit": 14.22, "magnetisation_T": 0.7, "site_moments_μB": {"Mn1": 4.15, "Mn2": 4.21, "Pd2": 0.27, "Pd3": 0.13, "Pd4": 0.04, "Pd5": 0.21}, "spin_polarisation_at_fermi_level_percent": -25, "with_spin_orbit": {"sizes_of_spin_moments_μB": {"Mn": 4.19, "Pd": {"from": 0.03, "to": 0.24}}, "net_spin_moment_μB_per_formula_unit": 14.04}, "without_it_on_the_same_k_points": {"sizes_of_spin_moments_μB": {"Mn": 4.19, "Pd": {"from": 0.03, "to": 0.25}}, "net_spin_moment_μB_per_formula_unit": 14.07}, "list_of_orders": [{"order": "parallel spins", "energy_meV_per_magnetic_atom": 0}, {"order": "spins opposed in none of the Mn1–Mn2 pairs at 3.85 Å, none of the Mn1–Mn1 pairs at 3.90 Å and all of the Mn2–Mn2 pairs at 7.95 Å", "energy_meV_per_magnetic_atom": 0.7}, {"order": "spins opposed in half of the Mn1–Mn2 pairs at 3.85 Å, none of the Mn1–Mn1 pairs at 3.90 Å and all of the Mn2–Mn2 pairs at 7.95 Å", "energy_meV_per_magnetic_atom": 13.8}, {"order": "spins opposed in all of the Mn1–Mn2 pairs at 3.85 Å, none of the Mn1–Mn1 pairs at 3.90 Å and none of the Mn2–Mn2 pairs at 7.95 Å", "energy_meV_per_magnetic_atom": 31}]}, "ground_state": {"method": "r²SCAN", "program": "dft", "energy_above_hull_meV_per_atom": 13}, "notes_on_the_results": {"notes": ["By their coarse meshes of k-points, the list's energies can be several meV off.", "The polarisation is averaged over about 0.1 eV, and is negative since it favours the minority spin.", "The magnetic order is undecided, since the lowest states are too close to rank with confidence. One of them has opposed spins and no net moment, and the values are for another.", "This is the lowest state found from 15 collinear starts. The list's distances and energies, per Mn, are from rougher runs with fewer k-points, on the structure relaxed from parallel spins. With the full k-points, and relaxed only where that promised a gain, the best other state lies 0.5 meV per Mn higher. The list leaves out further states, from +16.0 up."]}}